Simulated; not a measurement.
{"material": "K(110) on W₂C(101) (ζ-Fe₂N structure)", "family": "metal films on conducting carbides and nitrides", "design": {"metal": "K(110)", "substrate": "W2C(101)"}, "interface": "K(110) on W₂C(101) (ζ-Fe₂N structure)", "metal_structure": "bcc", "model": "A clean film on a clean face, at 0 K. It is strained to a common cell with at least six of its atoms to a layer, and never to a smaller one or a multiple of that, even where the two lattices match, so it usually meets the face at many different sites. The work of adhesion is the work to part them, or twice the metal's surface energy if that is less. The contact angle follows from it by the Young–Dupré equation.", "method": "r²SCAN+rVV10 with PAW at 450 eV, in the DFT code. The learned potential PET-MAD searched for the face's reconstruction and the film's placing, and DFT relaxed the lowest that it found, with the ceramic's lower half held and the film's outer layers rigid. There is no dipole correction. Each material's crystal and surface energy, and an insulator's band edges, were calculated once beforehand, and aren't among this design's timed runs.", "check_against_measurements": {"summary": "The work of adhesion was compared with published wetting, mostly read at second hand (Samsonov 1980, Xiao 1996, Nicholas 1998, Frage 2002, and others). Nearly all is of liquid drops, whose works were divided by 0.78, the median ratio of the liquids' measured tensions to the calculated surface energies. Only six pairs on these crystals were scored, too few for a verdict. Changes between Ag, Cu, Co and Ni on TiN were 0.89 J/m² off, against 1.68 for predicting none. The one change of substrate was 2.7 J/m² off, against a single doubtful angle for Co on ZrN, so the least change is supported only for a change of metal. On TiN and TiC, Ag, Cu, Co and Sn came out 0.5 to 1.2 J/m² too high. Pairs that reacted in the laboratory or were disputed were left out, though some are allowed here, such as Co on TiC. The angle was not scored, and the height is unchecked. Those six are all on the rock salt structure. Two that were found later, Cu on Mo₂C and Ag on Ti₂SnC, were missed by 0.1 and 0.2 J/m². The second was calculated to wet fully, so its value is just twice silver's surface energy. The other structures are unchecked, as are films of Sb, Bi and compounds.", "properties": {"work of adhesion": {"bar": "missed, with an error in a change of 1.30 J/m² where at most 0.45 was allowed, on 4 independent changes where 8 were needed", "least_change_taken_as_resolved": "1.5 J/m²"}}}, "known_limit": "The work to part is the strained film's, while the metal's surface energy is the unstrained one. The contact angle, the cap on the work of adhesion and any interface energy therefore mix the two, and may be biased where the strain changes the film's area by over 5%, as it does in this cell. The size of that bias wasn't calculated.", "caution": "Some of these results are doubtful; see the notes after them.", "work_of_adhesion_J_per_m2": 0.26, "work_to_part_J_per_m2": 1.1, "work_to_part_before_sides_relax_J_per_m2": 1.18, "work_to_part_by_PET_MAD_J_per_m2": 0.79, "given_back_as_sides_relax_J_per_m2": {"film": 0.07, "ceramic": 0.01}, "contact_angle_degrees": 0, "metal_surface_energy_J_per_m2": 0.13, "ceramic_surface_energy_mean_of_both_faces_J_per_m2": 3.32, "first_layer_above_highest_ceramic_atom_angstrom": 2.36, "first_layer_to_nearest_ceramic_atom": {"K–W": {"least_angstrom": 3.5, "mean_angstrom": 3.59, "film_atoms": 6, "film_atoms_near_the_least": 6, "near_means_within_angstrom": 0.35}, "K–C": {"least_angstrom": 2.78, "mean_angstrom": 2.85, "film_atoms": 6, "film_atoms_near_the_least": 6, "near_means_within_angstrom": 0.35}}, "in_the_top_angstrom_of_a_cell_of_the_bare_face": "2 C and 4 W", "area_angstrom2": 127.6, "film_principal_strains": [0.0549, 0.0142], "angle_as_laid_between_film_shortest_in_plane_bond_and_face_shortest_repeat_degrees": 30.0, "k_mesh": [3, 2, 1], "crystals": ["W₂C is indexed in Pbcn, with a = 4.710 Å, b = 6.064 Å, c = 5.195 Å, as DFT relaxed it. It started from the Materials Project's entry mp-2034, which PET-MAD relaxed first."], "structure_relaxed_by_PET_MAD": {"cell_angstrom": [[-7.013, 6.064, 0.0], [-7.013, -12.129, 0.0], [0.0, 0.0, 34.251]], "elements": ["W", "W", "W", "W", "W", "W", "C", "C", "C", "C", "C", "C", "W", "W", "W", "W", "W", "W", "W", "W", "W", "W", "W", "W", "C", "C", "C", "C", "C", "C", "W", "W", "W", "W", "W", "W", "W", "W", "W", "W", "W", "W", "C", "C", "C", "C", "C", "C", "W", "W", "W", "W", "W", "W", "W", "W", "W", "W", "W", "W", "C", "C", "C", "C", "C", "C", "W", "W", "W", "W", "W", "W", "W", "W", "W", "W", "W", "W", "C", "C", "C", "C", "C", "C", "W", "W", "W", "W", "W", "W", "W", "W", "W", "W", "W", "W", "C", "C", "C", "C", "C", "C", "W", "W", "W", "W", "W", "W", "K", "K", "K", "K", "K", "K", "K", "K", "K", "K", "K", "K", "K", "K", "K", "K", "K", "K", "K", "K", "K", "K", "K", "K"], "positions_angstrom": [[-6.372, -9.861, 5.741], [-6.372, 2.267, 5.741], [-6.372, -3.797, 5.741], [-6.339, -6.83, 5.764], [-6.339, 5.299, 5.764], [-6.339, -0.765, 5.764], [-8.369, -0.767, 5.712], [-8.369, -6.831, 5.712], [-1.356, -0.767, 5.712], [-4.879, -8.351, 5.5], [-4.879, 3.778, 5.5], [-4.879, -2.286, 5.5], [-10.357, -0.906, 6.175], [-10.357, -6.97, 6.175], [-3.344, -0.906, 6.175], [-10.374, -3.673, 6.168], [-3.362, 2.391, 6.168], [-3.362, -3.673, 6.168], [-8.213, -2.298, 7.194], [-8.213, -8.362, 7.194], [-8.213, 3.766, 7.194], [-8.21, -5.322, 7.227], [-1.197, 0.742, 7.227], [-8.21, 0.742, 7.227], [-10.305, -5.315, 7.456], [-3.292, 0.749, 7.456], [-3.292, -5.315, 7.456], [-8.389, -9.886, 5.686], [-8.389, 2.243, 5.686], [-8.389, -3.821, 5.686], [-12.389, -5.303, 7.699], [-5.376, 0.762, 7.699], [-5.376, -5.303, 7.699], [-5.358, -8.379, 7.8], [-5.358, 3.75, 7.8], [-5.358, -2.315, 7.8], [-10.128, -3.803, 8.934], [-3.115, 2.262, 8.934], [-3.115, -3.803, 8.934], [-10.125, -0.756, 8.939], [-10.125, -6.82, 8.939], [-3.112, -0.756, 8.939], [-8.67, -2.296, 9.224], [-8.67, -8.361, 9.224], [-1.658, -2.296, 9.224], [-5.175, -6.798, 9.216], [-12.188, -6.798, 9.216], [-5.175, -0.734, 9.216], [-7.24, -0.745, 9.477], [-7.24, -6.809, 9.477], [-7.24, 5.319, 9.477], [-7.198, -3.777, 9.523], [-7.198, -9.842, 9.523], [-7.198, 2.287, 9.523], [-5.058, -8.364, 10.675], [-5.057, 3.765, 10.674], [-5.057, -2.299, 10.678], [-12.004, -5.337, 10.724], [-4.989, 0.727, 10.724], [-4.989, -5.337, 10.722], [-7.094, -5.318, 10.939], [-7.096, -11.382, 10.94], [-7.094, 0.746, 10.939], [-10.62, -3.777, 11.038], [-3.607, 2.288, 11.04], [-3.606, -3.776, 11.04], [-9.191, -5.309, 11.252], [-2.178, 0.756, 11.255], [-9.19, 0.755, 11.251], [-9.153, -2.286, 11.265], [-9.152, -8.35, 11.269], [-2.138, -2.284, 11.27], [-6.997, -9.861, 12.405], [-6.999, 2.27, 12.401], [-6.995, -3.799, 12.404], [-6.933, -6.776, 12.455], [-6.935, 5.358, 12.465], [-6.931, -0.711, 12.459], [-9.019, -0.761, 12.73], [-9.023, -6.821, 12.73], [-2.01, -0.755, 12.735], [-5.528, -8.358, 12.734], [-5.529, 3.774, 12.728], [-5.526, -2.295, 12.738], [-4.081, -6.819, 12.971], [-11.099, -6.814, 12.976], [-4.084, -0.752, 12.982], [-11.046, -3.757, 13.132], [-4.035, 2.312, 13.135], [-4.031, -3.757, 13.133], [-8.761, -2.446, 13.998], [-8.772, -8.494, 14.009], [-1.761, -2.431, 14.009], [-8.947, -5.243, 14.104], [-1.938, 0.833, 14.104], [-8.944, 0.828, 14.092], [-7.46, -3.937, 14.792], [-7.464, -9.984, 14.784], [-7.466, 2.141, 14.778], [-10.944, -5.346, 14.567], [-3.933, 0.719, 14.57], [-3.922, -5.36, 14.565], [-12.972, -5.387, 14.543], [-5.959, 0.674, 14.54], [-5.946, -5.407, 14.542], [-6.214, -8.307, 14.625], [-6.204, 3.797, 14.619], [-6.215, -2.261, 14.63], [-10.536, -1.183, 16.727], [-14.295, 1.677, 17.595], [-10.736, -7.107, 16.795], [-14.67, -3.857, 17.563], [-14.688, -10.15, 17.538], [-17.773, -7.036, 16.855], [-12.187, -0.98, 21.235], [-7.497, -1.49, 21.061], [-14.367, -5.062, 21.672], [-9.664, -5.785, 21.378], [-17.083, -8.942, 21.314], [-11.725, -9.854, 21.034], [-10.718, -3.229, 25.003], [-13.055, 1.824, 25.003], [-13.055, -7.272, 25.003], [-15.393, -2.219, 25.003], [-15.393, -11.315, 25.003], [-17.73, -6.262, 25.003], [-11.887, -0.702, 28.751], [-7.212, -1.713, 28.751], [-14.224, -4.746, 28.751], [-9.549, -5.756, 28.751], [-16.562, -8.788, 28.751], [-11.887, -9.799, 28.751]]}, "structure_relaxed_by_DFT": {"cell_angstrom": [[-7.013, 6.064, 0.0], [-7.013, -12.129, 0.0], [0.0, 0.0, 34.251]], "elements": ["W", "W", "W", "W", "W", "W", "C", "C", "C", "C", "C", "C", "W", "W", "W", "W", "W", "W", "W", "W", "W", "W", "W", "W", "C", "C", "C", "C", "C", "C", "W", "W", "W", "W", "W", "W", "W", "W", "W", "W", "W", "W", "C", "C", "C", "C", "C", "C", "W", "W", "W", "W", "W", "W", "W", "W", "W", "W", "W", "W", "C", "C", "C", "C", "C", "C", "W", "W", "W", "W", "W", "W", "W", "W", "W", "W", "W", "W", "C", "C", "C", "C", "C", "C", "W", "W", "W", "W", "W", "W", "W", "W", "W", "W", "W", "W", "C", "C", "C", "C", "C", "C", "W", "W", "W", "W", "W", "W", "K", "K", "K", "K", "K", "K", "K", "K", "K", "K", "K", "K", "K", "K", "K", "K", "K", "K", "K", "K", "K", "K", "K", "K"], "positions_angstrom": [[-6.372, -9.861, 5.741], [-6.372, 2.267, 5.741], [-6.372, -3.797, 5.741], [-6.339, -6.83, 5.764], [-6.339, 5.299, 5.764], [-6.339, -0.765, 5.764], [-8.369, -0.767, 5.712], [-8.369, -6.831, 5.712], [-1.356, -0.767, 5.712], [-4.879, -8.351, 5.5], [-4.879, 3.778, 5.5], [-4.879, -2.286, 5.5], [-10.357, -0.906, 6.175], [-10.357, -6.97, 6.175], [-3.344, -0.906, 6.175], [-10.374, -3.673, 6.168], [-3.362, 2.391, 6.168], [-3.362, -3.673, 6.168], [-8.213, -2.298, 7.194], [-8.213, -8.362, 7.194], [-8.213, 3.766, 7.194], [-8.21, -5.322, 7.227], [-1.197, 0.742, 7.227], [-8.21, 0.742, 7.227], [-10.305, -5.315, 7.456], [-3.292, 0.749, 7.456], [-3.292, -5.315, 7.456], [-8.389, -9.886, 5.686], [-8.389, 2.243, 5.686], [-8.389, -3.821, 5.686], [-12.389, -5.303, 7.699], [-5.376, 0.762, 7.699], [-5.376, -5.303, 7.699], [-5.358, -8.379, 7.8], [-5.358, 3.75, 7.8], [-5.358, -2.315, 7.8], [-10.128, -3.803, 8.934], [-3.115, 2.262, 8.934], [-3.115, -3.803, 8.934], [-10.125, -0.756, 8.939], [-10.125, -6.82, 8.939], [-3.112, -0.756, 8.939], [-8.67, -2.296, 9.224], [-8.67, -8.361, 9.224], [-1.658, -2.296, 9.224], [-5.175, -6.798, 9.216], [-12.188, -6.798, 9.216], [-5.175, -0.734, 9.216], [-7.24, -0.745, 9.477], [-7.24, -6.809, 9.477], [-7.24, 5.319, 9.477], [-7.198, -3.777, 9.523], [-7.198, -9.842, 9.523], [-7.198, 2.287, 9.523], [-5.041, -8.358, 10.669], [-5.04, 3.771, 10.67], [-5.04, -2.294, 10.67], [-11.998, -5.332, 10.724], [-4.984, 0.731, 10.725], [-4.984, -5.332, 10.722], [-7.088, -5.31, 10.938], [-7.087, -11.376, 10.941], [-7.086, 0.753, 10.94], [-10.608, -3.784, 11.05], [-3.595, 2.28, 11.051], [-3.594, -3.785, 11.051], [-9.169, -5.309, 11.24], [-2.156, 0.754, 11.24], [-9.167, 0.753, 11.238], [-9.179, -2.272, 11.26], [-9.181, -8.332, 11.262], [-2.167, -2.27, 11.263], [-6.994, -9.843, 12.411], [-6.994, 2.287, 12.408], [-6.994, -3.778, 12.406], [-6.943, -6.754, 12.459], [-6.941, 5.375, 12.466], [-6.938, -0.693, 12.462], [-9.017, -0.731, 12.722], [-9.02, -6.789, 12.727], [-2.006, -0.728, 12.727], [-5.534, -8.325, 12.702], [-5.532, 3.806, 12.702], [-5.53, -2.263, 12.704], [-4.079, -6.78, 12.955], [-11.094, -6.774, 12.959], [-4.081, -0.714, 12.959], [-11.055, -3.714, 13.123], [-4.045, 2.35, 13.125], [-4.042, -3.72, 13.126], [-8.774, -2.456, 13.924], [-8.789, -8.512, 13.931], [-1.774, -2.453, 13.931], [-8.945, -5.211, 14.108], [-1.935, 0.854, 14.1], [-8.946, 0.848, 14.098], [-7.458, -3.904, 14.822], [-7.46, -9.958, 14.794], [-7.463, 2.163, 14.802], [-10.917, -5.355, 14.576], [-3.905, 0.707, 14.575], [-3.896, -5.367, 14.584], [-12.954, -5.339, 14.488], [-5.941, 0.717, 14.488], [-5.932, -5.354, 14.484], [-6.22, -8.315, 14.596], [-6.212, 3.789, 14.596], [-6.208, -2.278, 14.599], [-10.581, -1.282, 16.727], [-14.256, 1.558, 17.621], [-10.702, -7.138, 16.797], [-14.589, -4.047, 17.563], [-14.646, -10.4, 17.567], [-17.679, -7.122, 16.811], [-12.177, -1.004, 21.188], [-7.44, -1.569, 21.22], [-14.365, -5.141, 21.578], [-9.706, -5.721, 21.393], [-16.955, -8.977, 21.337], [-11.794, -9.858, 21.187], [-10.729, -3.245, 25.008], [-13.066, 1.809, 25.008], [-13.066, -7.288, 25.008], [-15.404, -2.234, 25.008], [-15.404, -11.331, 25.008], [-17.741, -6.277, 25.008], [-11.897, -0.718, 28.756], [-7.222, -1.729, 28.756], [-14.235, -4.761, 28.756], [-9.56, -5.772, 28.756], [-16.572, -8.804, 28.756], [-11.897, -9.814, 28.756]]}, "work_of_adhesion_is_capped": "The calculated work to part is larger than the metal's own work of cohesion, so the work of adhesion is the latter. The work to part is the interface's, and a margin of under about 0.1 J/m² doesn't settle which would break first.", "notes_on_the_results": {"warnings": ["The first layer's atoms have moved sideways against one another by 1.6 Å in rms, so that layer has turned or rearranged under the rest of the film, and the results are for that structure. In PET-MAD this placing takes 0.79 J/m² to part, against a median of 0.77 for all 16."]}, "run_times": ["search of a film's placings with PET-MAD (132 atoms): 162 s on 16 vCPUs (AMD EPYC).", "r²SCAN+rVV10 relaxation of a slab, 5 runs (24 to 132 atoms): 33 to 439 s each on 16 vCPUs (AMD EPYC, Intel Xeon)."]}